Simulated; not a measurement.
{"formula": "HfZr2N3", "space_group": "Immm", "property": "electric field gradients and quadrupole couplings", "method": {"name": "r²SCAN", "program": "dft", "known_error": "In our tests on 74 crystals, 83 quadrupole couplings of various elements lay typically 10% from the measured ones, and within 25% four times in five, though small ones can be far off."}, "notes": ["The gradients are for atoms at rest. Vzz is the tensor's principal value of largest size. A coupling is the size of eQVzz/h, for the isotope's tabulated quadrupole moment Q (Stone, IAEA, INDC(NDS)-0833, 2021). A site's number counts its element's sites in the structure's order.", "Spin–orbit coupling is left out, which can move the gradients at and beside Hf. In our tests it moved some heavy elements' by next to nothing, and Bi's in Bi₂Se₃ by over half."], "caution": "Some of these results are doubtful; see the notes after them.", "values": {"sites": {"Hf": {"Vzz_1e21_V_per_m2": 6.08, "asymmetry": 0.34, "isotope": "177Hf", "quadrupole_coupling_size_MHz": 495, "highest_NQR_line_MHz": 105}, "Zr": {"Vzz_1e21_V_per_m2": -1.54, "asymmetry": 0.39, "isotope": "91Zr", "quadrupole_coupling_size_MHz": 6.57, "highest_NQR_line_MHz": 1.92}, "N1": {"Vzz_1e21_V_per_m2": -0.23, "asymmetry": 0.44, "Vzz_axis": "along a", "isotope": "14N", "quadrupole_coupling_size_MHz": 0.115, "highest_NQR_line_MHz": 0.099}, "N2": {"Vzz_1e21_V_per_m2": 0.14, "asymmetry": 0.08, "Vzz_axis": "along a", "isotope": "14N", "quadrupole_coupling_size_MHz": 0.069, "highest_NQR_line_MHz": 0.053}}}, "structure": {"cell": {"a": 3.225, "b": 4.563, "c": 9.709}, "sites": [["Hf", "2a", 0, 0, 0], ["Zr", "4i", 0, 0, 0.3315], ["N", "2d", 0.5, 0, 0.5], ["N", "4j", 0.5, 0, 0.1608]], "relaxed_in": "r²SCAN", "starting_structure": "a calculated one from the Alexandria database"}, "ground_state": {"method": "r²SCAN", "program": "dft", "energy_above_hull_meV_per_atom": 40, "magnetic_order": "none"}, "notes_on_the_results": {"notes": ["At N1, a coarser mesh of k-points changes the gradient by 14%.", "At N2, a coarser mesh of k-points changes the gradient by 12%.", "By Löwdin's projections, N1's p orbital along the axis of Vzz holds 1.42 electrons, and the two across it 1.42 each on average; N2's p orbital along the axis of Vzz holds 1.42 electrons, and the two across it 1.42 each on average. These counts move charge from anions to cations, so they compare only between sites with like neighbours, and to about 0.03 electron. In our tests an imbalance of under 0.2 electron followed the gradient poorly.", "At Hf and Zr, a coarser mesh of k-points may change the gradient by up to a quarter, or by 0.04 × 10²¹ V/m² where it is small."]}, "run_times": {"this_property": ["r²SCAN single point with electric field gradients (6 atoms, 6,000 k-points): 13 s on 16 vCPUs (AMD EPYC).", "r²SCAN single point with electric field gradients (6 atoms, 2,560 k-points): 20 s on 4 vCPUs (AMD EPYC).", "r²SCAN single point (6 atoms, 1,125 k-points): 14 s on 4 vCPUs (AMD EPYC).", "Together these used 5.7 vCPU-minutes."]}}